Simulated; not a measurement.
{"formula": "Mn2CoRh", "space_group": "Imm2", "property": "orbital make-up of the electronic states", "method": {"name": "r²SCAN, with Löwdin's projections of the states", "program": "our DFT code", "known_error": "In our tests on 61 crystals, our DFT code and VASP agreed within 0.05 eV on a centre and 1 point on a share nine times in ten, but another choice of orbitals often changes a share by 10 to 60% of itself, and typically moves a centre by 0.1 eV, or by 0.3 for an early metal's d and 0.7 for a metal's p."}, "notes": ["Our DFT code projects the states on free atoms' orbitals, made orthogonal by Löwdin's method, and our own script averages over energy, so counts and shares are approximate.", "A shell's centre is the mean energy of the middle 80% of its filled states, over all its element's atoms, and its marks are the means around their 10% and 90% points. Its count includes its share of the bonds, so a formally empty shell has one too.", "Energies are from the Fermi level, and states are counted down to −12 eV. A shell may have gaps between its marks, so its centre is a mean and needn't be a level. Weight in a distant band can pull a mark far out, and the centre too.", "Densities of states are of both spins, and are converged to about 5%, except beside narrow peaks and in dips. Those at the Fermi level are averaged over about 0.1 eV, so beside a steep edge they take in its tail.", "The rest of the states lies in shells that aren't named, such as most elements' outer s, or in no orbital, as between the atoms. Most metals' empty p shells aren't projected on, so their neighbours' counts and shares take in part of that weight.", "The remaining notes are on the crystal's structure and ground state.", "r²SCAN puts the magnetic metals Cr, Fe and Co too low in energy beside many of their compounds, so one that has been made can seem unstable, most of all where that element is among its competing phases.", "r²SCAN can give a metal moments that are too large, or that the real one lacks, and can choose the wrong order.", "r²SCAN's large moments on Mn made several metals' volumes over 5% too large in our tests."], "values": {"filled_shells": {"Mn 3d": {"electrons_per_atom": 5.6, "centre_eV": -2.91, "lower_mark_eV": -4.8, "upper_mark_eV": -1.2}, "Co 3d": {"electrons_per_atom": 7.8, "centre_eV": -2.38, "lower_mark_eV": -4.4, "upper_mark_eV": -0.9}, "Rh 4d": {"electrons_per_atom": 8.5, "centre_eV": -3.03, "lower_mark_eV": -5.0, "upper_mark_eV": -1.0}}, "states_at_the_fermi_level_per_eV_per_atom": 0.56, "mean_states_per_eV_per_atom_in_ranges_from_the_fermi_level": {"−1.5 to 0 eV": 1.0, "−0.3 to 0 eV": 0.58, "0 to 0.3 eV": 0.66, "0 to 1.5 eV": 0.61}, "shares_at_the_fermi_level_percent": {"Rh 4d": 29, "Co 3d": 26, "Mn 3d": 24, "the rest": 21}, "states_at_the_fermi_level_per_eV_per_atom_of_its_element": {"Mn 3d": 0.27, "Co 3d": 0.59, "Rh 4d": 0.65}}, "structure": {"cell": {"a": 3.095, "b": 4.103, "c": 8.315}, "sites": [["Mn", "2a", 0, 0, 0], ["Mn", "2b", 0, 0.5, 0.2421], ["Co", "2a", 0, 0, 0.5032], ["Rh", "2b", 0, 0.5, 0.7585]], "relaxed_in": "r²SCAN", "starting_structure": "a calculated one from the Alexandria database"}, "ground_state": {"method": "r²SCAN", "program": "our DFT code", "energy_above_hull_meV_per_atom": 78, "magnetic_order": "antiferromagnetic"}, "notes_on_the_results": {"notes": ["Within 1.5 eV of the Fermi level the density of states, per eV and atom and averaged over about 0.1 eV, is highest (1.78) at −1.20 eV. Within 1.5 eV of the Fermi level it is lowest (0.49) at +0.60 eV.", "The remaining notes are on the crystal's structure and ground state.", "The crystal's relaxation began in space group I-4m2 with 4 atoms in the primitive cell, and didn't keep that symmetry."]}, "run_times": {"this_property": ["Our DFT code, r²SCAN single point with density of states (8 atoms, 495 k-points, 2,688-point k-mesh for the density of states, spin-polarised): 2.0 min on 16 vCPUs (Intel Xeon)."]}}